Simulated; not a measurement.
{"formula": "Co4Rh3Ir2", "space_group": "C2/m", "property": "relaxed structure and formation energy", "method": {"name": "r²SCAN", "program": "dft", "known_error": "On magnetic metals in our tests, it missed measured formation enthalpies by 0.08 eV per atom and volumes by 2% on average. Its competing phases and elements may have used any of our builds. Put on one zero, their energies agreed within 0.13 meV per atom in nine of ten, but about one magnetic run in fifty ended in another state."}, "notes": ["A learned potential took the relaxation's first steps, and DFT finished it. No distortion of lower symmetry was looked for, except any that an order of spins or orbitals brings, so the crystal may be unstable against one.", "The values with spin–orbit coupling rest on a further run, with no atom moved and the spins started along c. All the others leave it out.", "The hull is built from a list of measured and predicted phases of these elements, in the same method. Most of those were relaxed by a learned potential and then loosely by DFT, which in a few left the potential's cell as it was.", "In our tests the cohesive energies of 22 transition metals missed by 0.4 eV per atom on average, and a compound carries its elements' errors in proportion.", "The states at the Fermi level are averaged over about 0.1 eV.", "A label such as Co1 counts that element's sites, in the structure's order.", "The formation energy is relative to ferromagnetic fcc Co (lower in r²SCAN than its usual form), fcc Rh and fcc Ir.", "Our list of phases has no other structure of this formula, so none was compared.", "r²SCAN puts the magnetic metals Cr, Fe and Co too low in energy beside many of their compounds, so one that has been made can seem unstable, most of all where that element is among its competing phases. In our tests, the formation energies of CoSb, Co₂P, Zr₂Co, HfCo₂, FeGe, FeSi and Cr₃Si lay about 0.1 to 0.2 eV per atom above measured ones, but those of Pt's alloys with Cr or Fe (CrPt₃, FePt, FePt₃ and Fe₃Pt) lay about as far below.", "The magnetic orders were compared without spin–orbit coupling, which is strong on Rh, and can change which is lowest.", "r²SCAN can give a metal moments that are too large, or that the real one lacks, and can choose the wrong order."], "structure": {"cell": {"a": 13.717, "b": 2.663, "c": 7.003, "beta": 115.71}, "sites": [["Co", "4i", 0.1864, 0, 0.3417], ["Co", "4i", 0.4801, 0, 0.6657], ["Rh", "2a", 0, 0, 0], ["Rh", "4i", 0.142, 0, 0.653], ["Ir", "4i", 0.3319, 0, 0.992]], "relaxed_in": "r²SCAN", "before_relaxation": {"source": "a calculated one from the Alexandria database", "space_group": "C2/m", "cell": {"a": 13.816, "b": 2.677, "c": 7.075, "beta": 115.7}, "sites": [["Co", "4i", 0.1862, 0, 0.3427], ["Co", "4i", 0.4791, 0, 0.6642], ["Rh", "2a", 0, 0, 0], ["Rh", "4i", 0.1425, 0, 0.6549], ["Ir", "4i", 0.3325, 0, 0.9921]]}}, "values": {"formation_energy_eV_per_atom": 0.02, "energy_above_hull_meV_per_atom": 43, "cohesive_energy_eV_per_atom": 5.48, "band_gap_eV": 0.0, "states_at_fermi_level_per_eV_per_atom": 0.78, "unenhanced_sommerfeld_coefficient_mJ_per_K2_per_mol_of_atoms": 1.84, "density_g_per_cm3": 13.38, "volume_Å3_per_atom": 12.8, "magnetic_order": "antiferromagnetic", "kind_of_order_is_decided_in_this_method": true, "net_moment_μB_per_formula_unit": 0.0, "formation_energy_with_spin_orbit_eV_per_atom": 0.016, "band_gap_with_spin_orbit_eV": 0.0, "states_at_fermi_level_with_spin_orbit_per_eV_per_atom": 0.78, "dimensions_of_bonding": 3, "is_polar": false, "nearest_neighbours_Å": {"Co–Rh": 2.51, "Co–Ir": 2.61}, "neighbours": {"Co1": "4 Rh (1 at 2.51, 1 at 2.64 and 2 at 2.69 Å), 6 Co (2 at 2.52, 2 at 2.63 and 2 at 2.66 Å) and 2 Ir at 2.61 Å [anticuboctahedron]", "Co2": "6 Rh (2 at 2.51, 2 at 2.60 and 2 at 2.62 Å), 5 Co (1 at 2.60, 2 at 2.63 and 2 at 2.66 Å) and 1 Ir at 2.65 Å [anticuboctahedron]", "Rh1": "6 Co (4 at 2.60 and 2 at 2.64 Å), 4 Ir at 2.64 Å and 2 Rh at 2.66 Å [cuboctahedron]", "Rh2": "7 Co (3 at 2.51, 2 at 2.62 and 2 at 2.69 Å), 3 Ir (1 at 2.66 and 2 at 2.70 Å) and 2 Rh at 2.66 Å [anticuboctahedron]", "Ir": "3 Co (2 at 2.61 and 1 at 2.65 Å), 5 Rh (2 at 2.64, 1 at 2.66 and 2 at 2.70 Å) and 4 Ir at 2.66 Å [cuboctahedron]"}, "lowest_mixture_of_other_formulas": [{"formula": "Co7Rh6", "space_group": "R-3m", "share_of_atoms": 0.481, "formation_energy_eV_per_atom": -0.029, "structure_is_from": "our own calculations"}, {"formula": "RhIr2", "space_group": "Immm", "share_of_atoms": 0.333, "formation_energy_eV_per_atom": -0.027, "structure_is_from": "Alexandria"}, {"formula": "Co", "share_of_atoms": 0.185}], "energy_above_that_mixture_meV_per_atom": 43}, "run_times": {"relaxation_and_ground_state": ["The learned potential PET-OMat, first guess at the structure, which DFT may not use (9 atoms): 7 s on 4 vCPUs (Intel Xeon).", "r²SCAN single point, 2 runs (9 atoms): 13 s (450 k-points, light settings) and 19 s (80 k-points, spin-polarised) on 4 vCPUs.", "r²SCAN single point, 41 runs (spin-polarised): from 10 s (9 atoms, 450 k-points, light settings) to 85 s (18 atoms, 225 k-points, light settings) on 16 vCPUs, summing to 19 min.", "r²SCAN relaxation, 3 runs (spin-polarised): from 18 s (9 atoms, 405 k-points, 5 steps) to 2.9 min (18 atoms, 175 k-points, 9 steps) on 16 vCPUs, summing to 3.9 min.", "r²SCAN single point with band energies (18 atoms, 480 k-points, bands at 261 k-points, spin-polarised): 1.8 min on 16 vCPUs (AMD EPYC).", "r²SCAN single point with density of states (18 atoms, 90 k-points, 720-point k-mesh for the density of states, spin-polarised): 46 s on 16 vCPUs (Intel Xeon).", "r²SCAN+SOC single point with density of states (18 atoms, 90 k-points, 720-point k-mesh for the density of states): 2.5 min on 16 vCPUs (AMD EPYC).", "Together these used 7.5 vCPU-hours."]}}